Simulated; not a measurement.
{"formula": "C16H17BrN2O4", "space_group": "P-1", "property": "orbital make-up of the electronic states", "method": {"name": "r²SCAN+rVV10, with Löwdin's projections of the states", "program": "our DFT code", "known_error": "In our tests on 61 crystals, our DFT code and VASP agreed within 0.05 eV on a centre and 1 point on a share nine times in ten, but another choice of orbitals often changes a share by 10 to 60% of itself, and typically moves a centre by 0.1 eV, or by 0.3 for an early metal's d and 0.7 for a metal's p."}, "notes": ["Our DFT code projects the states on free atoms' orbitals, made orthogonal by Löwdin's method, and our own script averages over energy, so counts and shares are approximate.", "A shell's centre is the mean energy of the middle 80% of its filled states, over all its element's atoms, and its marks are the means around their 10% and 90% points. Its count includes its share of the bonds, so a formally empty shell has one too.", "Energies are from the valence-band top, and states are counted down to −12 eV. A shell may have gaps between its marks, so its centre is a mean and needn't be a level. Weight in a distant band can pull a mark far out, and the centre too.", "The shares of the highest filled and the lowest empty state are means over any states that are degenerate with them. Those within 0.3 eV can differ, since a flatter band nearby can outweigh that state.", "The rest of the states lies in shells that aren't named, such as most elements' outer s, or in no orbital, as between the atoms.", "These states are calculated without spin–orbit coupling, which would split Br 4p.", "The remaining notes are on the crystal's structure and ground state.", "In a crystal of molecules, the gap in r²SCAN+rVV10 was typically 35 to 45% narrower than by G₀W₀ in our tests."], "caution": "Some of these results are doubtful; see the notes after them.", "structure": {"cell": {"a": 8.914, "b": 9.137, "c": 10.671, "alpha": 82.07, "beta": 72.46, "gamma": 66.58}, "sites": [["C", "2i", 0.0114, 0.3355, 0.3657], ["C", "2i", 0.0116, 0.28, 0.4988], ["C", "2i", 0.0152, 0.1779, 0.7583], ["C", "2i", 0.0941, 0.6368, 0.7129], ["C", "2i", 0.105, 0.7876, 0.4249], ["C", "2i", 0.1027, 0.8397, 0.2969], ["C", "2i", 0.1121, 0.4262, 0.1727], ["C", "2i", 0.1298, 0.2923, 0.5532], ["C", "2i", 0.1314, 0.2422, 0.6817], ["C", "2i", 0.1368, 0.1297, 0.936], ["C", "2i", 0.2296, 0.4824, 0.071], ["C", "2i", 0.2663, 0.7912, 0.7251], ["C", "2i", 0.3129, 0.9475, 0.2734], ["C", "2i", 0.4008, 0.5233, 0.6567], ["C", "2i", 0.4564, 0.7558, 0.6691], ["C", "2i", 0.4648, 0.4261, 0.3268], ["H", "2i", 0.1133, 0.0802, 0.0352], ["H", "2i", 0.1295, 0.2517, 0.937], ["H", "2i", 0.1972, 0.7981, 0.4661], ["H", "2i", 0.1751, 0.5341, -0.0109], ["H", "2i", 0.1867, 0.9008, 0.6853], ["H", "2i", 0.2205, 0.3434, 0.4967], ["H", "2i", 0.2235, 0.2567, 0.7204], ["H", "2i", 0.2256, 0.7969, 0.8329], ["H", "2i", 0.2387, 1.0201, 0.3608], ["H", "2i", 0.263, 0.0559, 0.8774], ["H", "2i", 0.2694, 0.5627, 0.1072], ["H", "2i", 0.3721, 0.0157, 0.1975], ["H", "2i", 0.3448, 0.481, 0.3998], ["H", "2i", 0.4096, 0.8381, 0.2984], ["H", "2i", 0.4468, 0.4715, 0.2296], ["H", "2i", 0.4817, 0.7989, 0.5672], ["H", "2i", 0.5029, 0.8109, 0.7254], ["O", "2i", 0.008, 0.1259, 0.8839], ["O", "2i", 0.1446, 0.376, 0.291], ["O", "2i", 0.204, 0.9124, 0.2176], ["O", "2i", 0.4171, 0.3918, 0.6283], ["N", "2i", 0.0278, 0.5807, 0.8345], ["N", "2i", 0.2501, 0.6532, 0.683], ["Br", "2i", 0.447, 0.3029, -0.0052]], "relaxed_in": "r²SCAN+rVV10", "starting_structure": "a measured one from the Crystallography Open Database"}, "values": {"filled_shells": {"C 2p": {"electrons_per_atom": 2.7, "centre_eV": -5.74, "lower_mark_eV": -9.6, "upper_mark_eV": -2.0}, "H 1s": {"electrons_per_atom": 0.7, "centre_eV": -5.88, "lower_mark_eV": -9.9, "upper_mark_eV": -3.1}, "O 2p": {"electrons_per_atom": 4.3, "centre_eV": -5.0, "lower_mark_eV": -8.8, "upper_mark_eV": -1.4}, "N 2p": {"electrons_per_atom": 3.5, "centre_eV": -5.08, "lower_mark_eV": -10.5, "upper_mark_eV": -1.5}, "Br 4p": {"electrons_per_atom": 5.1, "centre_eV": -2.77, "lower_mark_eV": -5.5, "upper_mark_eV": -2.0}}, "shares_within_0.3_eV_of_the_valence_band_top_percent": {"C 2p": 69, "O 2p": 23, "H 1s": 3, "Br 4p": 2, "N 2p": 2, "the rest": 2}, "shares_within_0.3_eV_of_the_conduction_band_bottom_percent": {"C 2p": 56, "Br 4p": 18, "O 2p": 10, "N 2p": 7, "H 1s": 1, "the rest": 8}, "shares_of_the_highest_filled_state_percent": {"C 2p": 69, "O 2p": 22, "H 1s": 3, "N 2p": 2, "Br 4p": 2, "the rest": 2}, "shares_of_the_lowest_empty_state_percent": {"C 2p": 54, "Br 4p": 19, "O 2p": 9, "N 2p": 8, "H 1s": 1, "the rest": 9}}, "ground_state": {"method": "r²SCAN+rVV10", "program": "our DFT code", "energy_above_hull_meV_per_atom": 257, "magnetic_order": "none"}, "notes_on_the_results": {"notes": ["What a shell has below the lowest energy that is counted, as in the 2s bands of N, O and F, is left out, so its count can be short. That limit may run through a band here, so the marks and centres of N 2p may depend on it.", "The remaining notes are on the crystal's structure and ground state.", "Its volume ends 7% smaller than in the measured structure from which it began. The calculation leaves out thermal and zero-point expansion."]}, "run_times": {"this_property": ["Our DFT code, r²SCAN+rVV10 single point with density of states (80 atoms, 36 k-points, 294-point k-mesh for the density of states): 7.8 min on 16 vCPUs (Intel Xeon)."]}}